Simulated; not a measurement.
{"step": "HCOOH* → COOH* + H*", "covered_by": "(Cp)*, 3 in the cell, or 1.9 a nm²", "abbreviations": {"Cp": "cyclopentadienyl, C5H5"}, "face": "Rh(111)", "about": "Part of a network of reactions for the thermal atomic layer deposition of Rh on itself. The slab was cut from the crystal at rev-vdW-DF2's lattice (a = 3.811 Å), and is 6.6 Å thick, with its lowest 50% of atoms held. In rev-vdW-DF2's tests of this slab with Cl, CO and an adatom, a finer k-mesh than the energies' moved an energy of adsorption by up to 0.01 eV (0.6%), a wider cell (where the site was the same) by 0.04 eV (2.1%), and more held layers by 0.06 eV (3.0%), where the percentages are of those energies' mean size. The clean slab has no moment in rev-vdW-DF2, but r²SCAN+rVV10 has a magnetic state that is 3 meV an atom lower, which isn't used.", "method": "Plane-wave PAW DFT in our DFT code. rev-vdW-DF2 made the structures and vibrations, from starts that learned potentials proposed, and r²SCAN+rVV10, optB88-vdW and RPBE are single points on those structures. optB88-vdW is close kin to rev-vdW-DF2, so their agreement shows little. RPBE has no dispersion, so it binds large fragments too weakly, to the slab and to each other. A star marks what is adsorbed. Energies are electronic, with no zero-point energy unless they say so. PET-MAD ran with D3 dispersion. The slab is Rh100, with its lowest 50 atoms held, in a cell of 1.57 nm² by 22.5 Å, with a dipole correction. Its k-mesh is 2×2 shifted for structures and 3×3 for energies, which are extrapolated from a Gaussian smearing of 0.2 eV. Each energy had a search for lower electronic states. rev-vdW-DF2's also tested for a magnet, and the other methods have spin only where it found one. In a bond or a structure the slab's atoms are marked (s) and the layer's (l), and z is from the slab's highest atom under the layer alone. Atoms count as bonded within 1.22 times the sum of their covalent radii plus 0.1 Å, and hollows of different stacking aren't told apart. Wavenumbers are with the slab held still, so by the reduced mass the stretch of a bond to one of its atoms is too low, by up to about half where that atom is much the lighter. The layer is held still too, so the stretch of a heavy atom's bond to one of its light atoms can be several times too low. The layer's copies are spectators, and whatever the equation names is added to them. Every structure has that same count, which stay whole on the slab but are arranged anew, and its energy is taken against the layer alone, as its own search arranged it, which needn't be the lowest way. What is added can squeeze the spectators into the rest of a small cell, which can cost more than on a wide face at this coverage. Only a metal atom that is added, bare or in a complex, may bond to spectators, and not if one of its ligands is their like. Any other bond to one counts as another species, and so as another step. Whether such a layer would form, or last at a process's temperature, isn't tested here. Each reactant and product is at its lowest found, in a cell of its own with the whole layer.", "the_layer_alone_in_rev-vdW-DF2": {"copies_by_their_bonds": {"C to 1 Rh (×5)": 3}}, "search": "The learned potential PET-MAD began 18 scans and 40 guesses with the bonds half made, tried tops in 64 further arrangements of the spectators, and refined the lowest. DFT tried 3 of its lowest paths, and a lower one may exist. Moves between sites, of the spectators too, are taken to be faster than the step.", "known_errors": ["Against 15 barriers of small molecules on Ru, Rh, Ir and NiAl, derived from measurements (three are those of functionals that match molecular beams, one of them RPBE), the mean absolute error was 0.41 eV (46% of the mean size) in rev-vdW-DF2, 0.50 (55%) in r²SCAN+rVV10, 0.35 (39%) in optB88-vdW and 0.16 (18%) in RPBE. On average rev-vdW-DF2 put the 7 from the gas 0.56 eV (77%) too low, the 5 splittings on the surface 0.29 eV (31%) too low and the 3 recombinations 0.28 eV (22%) too high. In rev-vdW-DF2, 29 differences between them of over 0.2 eV (0.87 on average) were 58% off, and 86% had the right sign. So rev-vdW-DF2 missed our pass mark (0.2 eV and 25%, with differences under 50% off and 85% right in sign). RPBE met it. Trends between faces are barely tested. No measured case had a halogen, a precursor or a large ligand, or was on Mo or a silicide.", "That check is of clean faces. Among spectators only two values were checked, water's binding among O on Ru and CO's barrier to burning among O on Rh (with 0.44 of a layer, against the measured 0.5), and the mean absolute error was 0.18 eV (20% of the mean size) in rev-vdW-DF2, 0.33 (37%) in r²SCAN+rVV10, 0.18 (21%) in optB88-vdW and 0.27 (30%) in RPBE. These are too few for a pass.", "A lower arrangement may exist. A fragment that is no step's reactant has seldom had such a start.", "Of 161 random states and tops on covered faces, a search twice as long from another seed found one lower by over 0.1 eV for 29 (18%), by 1.12 eV at most, and only a higher one for 25. It found one for 1 of the 2 that had none.", "In 14 random cases with no spin in the narrower cells, VASP's r²SCAN+rVV10 gave the saddles' heights over their two ends within 0.008 eV of this program's on average (1.0% of their mean size), and 0.04 eV at worst."], "outcome": "The top is a saddle that was converged on DFT's forces, with a negative curvature along its mode. DFT relaxations from its two sides gave the structures before and after it. Those could stop at 0.05 eV/Å, so either may be a shelf and no true minimum.", "top_above_the_reactants_eV": {"covered": {"rev-vdW-DF2": 0.41, "r²SCAN+rVV10": 0.34, "optB88-vdW": 0.46, "RPBE": 0.57, "range": "0.23 eV, 52% of their mean size (0.12 eV without RPBE)"}, "clean": {"rev-vdW-DF2": 0.46, "r²SCAN+rVV10": 0.41, "optB88-vdW": 0.49, "RPBE": 0.62}}, "top_above_the_free_molecule_eV": {"covered": {"rev-vdW-DF2": -0.25, "r²SCAN+rVV10": -0.5, "optB88-vdW": -0.26, "RPBE": 0.64, "range": "1.14 eV, 276% of their mean size (0.25 eV without RPBE)", "signs": "differ, but only by RPBE's"}, "clean": {"rev-vdW-DF2": -0.28, "r²SCAN+rVV10": -0.53, "optB88-vdW": -0.28, "RPBE": 0.53}}, "top_above_the_products_eV": {"covered": {"rev-vdW-DF2": 1.14, "r²SCAN+rVV10": 1.27, "optB88-vdW": 1.09, "RPBE": 0.93, "range": "0.34 eV, 31% of their mean size (0.18 eV without RPBE)"}, "clean": {"rev-vdW-DF2": 1.05, "r²SCAN+rVV10": 1.15, "optB88-vdW": 1.0, "RPBE": 1.03}}, "reaction_energy_eV": {"covered": {"rev-vdW-DF2": -0.73, "r²SCAN+rVV10": -0.92, "optB88-vdW": -0.63, "RPBE": -0.36, "range": "0.56 eV, 85% of their mean size (0.29 eV without RPBE)", "signs": "agree"}, "clean": {"rev-vdW-DF2": -0.59, "r²SCAN+rVV10": -0.75, "optB88-vdW": -0.5, "RPBE": -0.41}}, "rise_of_the_top_from_the_clean_face_eV": {"rev-vdW-DF2": 0.03, "r²SCAN+rVV10": 0.03, "optB88-vdW": 0.02, "RPBE": 0.11, "range": "0.09 eV, of values near zero (0.01 eV without RPBE)", "signs": "too near zero to tell"}, "rates": {"about": "By transition-state theory, at kT/h over the highest in free energy of the top and the two sides, with no tunnelling, diffusion or count of equivalent paths. Where two fragments meet, a constant is per site, and is to be multiplied by both coverages. The adsorbate's atoms vibrate harmonically on a rigid slab, with imaginary modes and those under 50 cm⁻¹ raised to that, which understates the entropy of what is loosely bound. They leave out the layer's own vibrations and the entropy of its arrangements.", "°C": [200, 300, 400], "forward": {"rev-vdW-DF2_zero_point_change_to_the_top_eV": -0.06, "rev-vdW-DF2_prefactor_over_the_top_at_300_°C_per_s": "2.7e+12", "log10_rate_constant_per_s": {"rev-vdW-DF2": [8.7, 9.4, 9.9], "r²SCAN+rVV10": [9.4, 10.0, 10.4], "optB88-vdW": [8.2, 9.0, 9.5], "RPBE": [7.0, 8.0, 8.7], "range": [2.4, 2.0, 1.7], "range_without_RPBE": [1.2, 1.0, 0.9]}}, "backward": {"rev-vdW-DF2_zero_point_change_to_the_top_eV": 0.03, "rev-vdW-DF2_prefactor_over_the_top_at_300_°C_per_s": "1.0e+13", "log10_rate_constant_per_s": {"rev-vdW-DF2": [0.5, 2.7, 4.3], "r²SCAN+rVV10": [-0.8, 1.6, 3.3], "optB88-vdW": [1.1, 3.2, 4.7], "RPBE": [2.7, 4.6, 5.9], "range": [3.5, 3.0, 2.6], "range_without_RPBE": [1.9, 1.6, 1.4]}}, "from_the_gas": {"about": "Of an ideal gas that is trapped at every collision, and then either leaves or takes this step, on 15 sites a nm². It assumes a free way to where the path begins, which may be a ready hole in the layer, so the real chance may be orders of magnitude lower.", "collisions_per_site_and_s_at_10_Pa": [12000.0, 11000.0, 10000.0], "log10_chance_per_collision_if_the_way_in_is_free": {"rev-vdW-DF2": [-1.0, -1.4, -1.7], "r²SCAN+rVV10": [0.0, -0.1, -0.2], "optB88-vdW": [-0.9, -1.3, -1.6], "RPBE": [-10.5, -9.3, -8.4], "range": [10.5, 9.2, 8.2], "range_without_RPBE": [1.0, 1.3, 1.5]}}}, "in_rev-vdW-DF2": {"apart": {"HCOOH*": "O to 1 Rh", "H*": "H to 3 Rh", "COOH*": "O to 1 Rh; C to 1 Rh"}, "along_the_path": {"before": {"eV_against_the_top_on_the_structures_mesh": -0.15, "parting_C2–H3_Å": 1.11, "bonded": "O to 1 Rh; C to 1 Rh"}, "top": {"eV_against_the_top_on_the_structures_mesh": 0.0, "parting_C2–H3_Å": 1.19, "bonded": "O to 1 Rh; C to 1 Rh; H to 1 Rh"}, "after": {"eV_against_the_top_on_the_structures_mesh": -0.83, "parting_C2–H3_Å": 2.44, "bonded": "O to 1 Rh; C to 1 Rh; H to 3 Rh"}}, "at_the_top": {"bonds_to_the_slab_Å": {"O1–Rh(s)": [2.17], "C2–Rh(s)": [2.1], "H3–Rh(s)": [1.89]}, "own_bonds_Å": {"O1–C2": 1.28, "C2–H3": 1.19, "C2–O4": 1.37, "O4–H5": 0.98}, "bader_charge_e": -0.33, "bader_charges_e": {"O1": -1.08, "C2": 1.2, "H3": 0.06, "O4": -1.06, "H5": 0.56}, "work_function_eV": {"the_layer_alone": 4.02, "with_it": 3.93}, "wavenumbers_cm-1": "206i 69 98 147 208 270 453 603 816 1028 1066 1218 1367 2041 3569", "to_the_nearest_spectators_Å": ["H5–H(l) 2.70", "O4–H(l) 2.80", "O1–H(l) 2.89"], "structure_Å": "O1 0.00 0.00 1.96; C2 -1.28 0.05 1.90; H3 -1.91 -0.95 1.71; O4 -1.94 0.83 2.81; H5 -1.27 1.40 3.23; Rh(s) 0.63 -0.21 -0.11; Rh(s) -2.08 -0.21 -0.02; H(l) 0.67 3.11 2.42; H(l) -4.43 -0.43 2.49; H(l) 1.92 -2.10 2.45"}}, "notes": ["Some of the clean face's values are from a cell of another width.", "On the clean face, the saddle's mode hardly changes the reacting C–H distance, so it's mainly another motion, such as a turn, a slide or an approach to the slab."], "doubts": ["The barrier to getting through the layer from the gas has no estimate here, and may be what limits this step.", "Some of these results are doubtful; see the notes after them."], "notes_on_the_results": {"doubts": ["In rev-vdW-DF2 1 of 4 starts of HCOOH* didn't stay as they were. The lowest of those became COOH* + H*, 0.52 eV below the given state, which may be short-lived.", "In rev-vdW-DF2 1 of 5 starts of HCOOH* on the clean face didn't stay as they were. The lowest of those became COOH* + H*, 0.43 eV below the given state, which may be short-lived."]}, "run_times": ["a search for a fragment's layers with the learned potential PET-MAD (160 atoms): 1,438 s on 16 vCPUs (AMD EPYC).", "anneals by molecular dynamics, and relaxations with a learned potential, and not DFT (130 atoms): 100 s on one shared H100.", "relaxations with a learned potential, and not DFT (130 atoms): 1 s on one shared H100.", "rev-vdW-DF2 relaxation of a slab in our DFT code, 4 runs (130 atoms): 118 to 147 s each on 16 vCPUs (AMD EPYC).", "rev-vdW-DF2 single point on a slab in our DFT code, with a search for lower electronic states, 4 runs (130 to 135 atoms): 82 to 1,273 s each on 16 vCPUs (AMD EPYC).", "a search for a fragment's poses with the learned potential PET-MAD (105 atoms): 525 s on 16 vCPUs (AMD EPYC).", "a search for a step's saddles with the learned potential PET-MAD, 2 runs (105 to 135 atoms): 2,205 to 2,280 s each on 16 vCPUs (AMD EPYC, Intel Xeon).", "a search for a fragment's poses among spectators with the learned potential PET-MAD (135 atoms): 413 s on 16 vCPUs (AMD EPYC).", "rev-vdW-DF2 search for a saddle and its ends in our DFT code, with the learned potential PET-MAD choosing the steps (135 atoms): 3,038 s on 16 vCPUs (Intel Xeon).", "r²SCAN+rVV10 single point on a slab in our DFT code, with a search for lower electronic states, 2 runs (130 to 135 atoms): 442 to 770 s each on 16 vCPUs (AMD EPYC, Intel Xeon).", "optB88-vdW single point on a slab in our DFT code, with a search for lower electronic states, 2 runs (130 to 135 atoms): 102 to 140 s each on 16 vCPUs (AMD EPYC).", "RPBE single point on a slab in our DFT code, with a search for lower electronic states, 2 runs (130 to 135 atoms): 85 to 123 s each on 16 vCPUs (AMD EPYC).", "rev-vdW-DF2 force constants of an adsorbate by finite differences in our DFT code (135 atoms): 1,069 s on 16 vCPUs (AMD EPYC)."]}